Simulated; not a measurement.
{"formula": "Li4CrSnO6", "space_group": "C2", "property": "magnetic ground state among collinear orders", "method": {"name": "r²SCAN+U (U = 1 eV on Cr)", "program": "dft", "known_error": "On oxides and halides with a U in our tests, it told rightly whether a magnet has a net moment or is an antiferromagnet in 158 of 184, missed measured ordered moments by 0.3 μB on average, and gave an order to 10 of 11 that really have none. Its competing phases and elements may have used any of our builds. Put on one zero, their energies agreed within 0.13 meV per atom in nine of ten, but about one magnetic run in fifty ended in another state."}, "notes": ["The moments are spins alone, and a site's is that within a sphere whose radius is about 0.4 of its atom's shortest bond.", "A label such as O2 counts that element's sites, in the structure's order.", "The values with spin–orbit coupling rest on a further run, with no atom moved and the spins started along c. All the others leave it out."], "caution": "Some of these results are doubtful; see the notes after them.", "values": {"magnetic_order": "ferromagnetic", "kind_of_order_is_decided_in_this_method": false, "net_moment_μB_per_formula_unit": 2.0, "magnetisation_T": 0.21, "site_moments_μB": {"Cr": 1.69, "O2": -0.05}, "with_spin_orbit": {"sizes_of_spin_moments_μB": {"Cr": 1.69}, "net_spin_moment_μB_per_formula_unit": 2.0}, "without_it_on_the_same_k_points": {"sizes_of_spin_moments_μB": {"Cr": 1.69}, "net_spin_moment_μB_per_formula_unit": 2.0}, "list_of_orders": [{"order": "spins opposed in all of the Cr–Cr pairs at 5.12 Å and none at 5.15 Å", "energy_meV_per_magnetic_atom": -0.1}, {"order": "spins opposed in all of the Cr–Cr pairs at 5.12 Å and half at 5.15 Å", "energy_meV_per_magnetic_atom": 0.0}, {"order": "parallel spins", "energy_meV_per_magnetic_atom": 0}, {"order": "spins opposed in none of the Cr–Cr pairs at 5.12 Å and half at 5.15 Å", "energy_meV_per_magnetic_atom": 0.2}]}, "structure": {"cell": {"a": 5.162, "b": 8.905, "c": 5.115, "beta": 109.36}, "sites": [["Li", "2a", 0, 0, 0], ["Li", "2a", 0, 0.3014, 0], ["Li", "2a", 0, 0.6835, 0], ["Li", "2b", 0, 0.8246, 0.5], ["Cr", "2b", 0, 0.1576, 0.5], ["Sn", "2b", 0, 0.4971, 0.5], ["O", "4c", 0.2188, 0.3231, 0.73], ["O", "4c", 0.2343, 0.0184, 0.729], ["O", "4c", 0.2403, 0.1572, 0.2686]], "relaxed_in": "r²SCAN+U (U = 1 eV on Cr)", "starting_structure": "a calculated one from the Open Quantum Materials Database"}, "ground_state": {"method": "r²SCAN+U", "program": "dft", "energy_above_hull_meV_per_atom": 36}, "notes_on_the_results": {"notes": ["By their coarse meshes of k-points, the list's energies can be several meV off.", "The magnetic order is undecided, since the lowest states are too close to rank with confidence. One of them has opposed spins and no net moment, and the values are for another.", "No state is clearly lower than this one, of those found from eight collinear starts. The list's distances and energies, per Cr, are from rougher runs with fewer k-points, on the structure relaxed from parallel spins. With the full k-points, and relaxed only where that promised a gain, the best other state lies 0.1 meV per Cr lower. That is so slight that parallel spins are shown by convention. The gap depends on the order: in r²SCAN+U and on the same k-points, another state, with opposed spins and no net moment, has a gap that is 0.20 eV wider. The list leaves out further states, from +3.0 up.", "The electrons with a U may settle in several states, and this is the lowest that a search found in this cell.", "In our tests on oxides of tetravalent or pentavalent Cr, so narrow a gap in r²SCAN with a U was typically a quarter of HSE06's. So it may be several times too narrow, though the only one that we could set against measurement was too wide."]}}